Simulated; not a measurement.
{"formula": "AgAlSe2", "space_group": "I-42d", "property": "formation and cohesive energy", "units": {"formation energy": "eV per atom", "cohesive energy": "eV per atom"}, "notes": ["The measured volume is a single paper's, mostly at room temperature, and other papers' can differ from it by 1 or 2%.", "These energies are for 0 K, without zero-point motion, and without spin–orbit coupling unless their method names it.", "The starting structure is a measured one from the Crystallography Open Database, with 8 atoms in the primitive cell.", "A method without structure_from relaxed the crystal itself. Its time sums all of its runs on this crystal, with any search of magnetic orders. A method with structure_from starts from that ground state, whose runs its time leaves out, and so does one with relaxed_again_from, which then relaxes the crystal by its own method. Runs on elements and free atoms, which many crystals share, are mostly left out too. Machines differ, so like runs' times can differ severalfold. K-points are counted before symmetry."], "calculated": {"the local density approximation": [{"method": "LDA", "program": "our DFT code", "notes": ["Its PAW files were made for PBE, and in tests two programs' LDA formation energies typically differed by 0.01 eV per atom, and by 0.02 in oxides."], "values": {"formation energy": -0.574}, "volume_above_measured_percent": -2.3, "vCPU_hours": 0.037, "longest_run": "Our DFT code, LDA relaxation (8 atoms, 75 k-points, 5 steps): 8 s on 4 vCPUs (AMD EPYC)"}], "GGAs": [{"method": "AM05", "program": "VASP 6.6.1", "values": {"formation energy": -0.561}, "volume_above_measured_percent": 1.9}, {"method": "BLYP", "program": "our DFT code", "values": {"formation energy": -0.755}, "volume_above_measured_percent": 12.0, "vCPU_hours": 0.064, "longest_run": "Our DFT code, BLYP single point (8 atoms, 6×6×6 k-mesh): 14 s on 4 vCPUs (Intel Xeon)"}, {"method": "PBE", "program": "VASP 6.6.1", "values": {"formation energy": -0.619}, "volume_above_measured_percent": 6.0}, {"method": "PBE", "program": "our DFT code", "values": {"formation energy": -0.62}, "volume_above_measured_percent": 6.0, "vCPU_hours": 0.05, "longest_run": "Our DFT code, PBE single point with band energies (8 atoms, 75 k-points, bands at 49 k-points): 15 s on 4 vCPUs (Intel Xeon)"}, {"method": "PBEsol", "program": "our DFT code", "values": {"formation energy": -0.572}, "volume_above_measured_percent": 0.9, "vCPU_hours": 0.044, "longest_run": "Our DFT code, PBEsol single point with band energies (8 atoms, 75 k-points, bands at 49 k-points): 14 s on 4 vCPUs (Intel Xeon)"}, {"method": "PBEsol", "program": "VASP 6.6.1", "values": {"formation energy": -0.572}, "volume_above_measured_percent": 1.0}, {"method": "revPBE", "program": "our DFT code", "values": {"formation energy": -0.599}, "volume_above_measured_percent": 9.0, "vCPU_hours": 0.041, "longest_run": "Our DFT code, revPBE single point with band energies (8 atoms, 75 k-points, bands at 49 k-points): 10 s on 4 vCPUs (AMD EPYC)"}, {"method": "RPBE", "program": "our DFT code", "values": {"formation energy": -0.597}, "volume_above_measured_percent": 10.2, "vCPU_hours": 0.042, "longest_run": "Our DFT code, RPBE single point with band energies (8 atoms, 75 k-points, bands at 49 k-points): 10 s on 4 vCPUs (AMD EPYC)"}], "GGAs with dispersion forces": [{"method": "BEEF-vdW", "program": "VASP 6.6.1", "values": {"formation energy": -0.622}, "volume_above_measured_percent": 8.5}, {"method": "optB86b-vdW", "program": "VASP 6.6.1", "values": {"formation energy": -0.589}, "volume_above_measured_percent": 3.6}, {"method": "optB88-vdW", "program": "VASP 6.6.1", "values": {"formation energy": -0.65}, "volume_above_measured_percent": 5.2}, {"method": "PBE+D3", "program": "our DFT code", "values": {"formation energy": -0.553}, "volume_above_measured_percent": 1.6, "vCPU_hours": 0.048, "longest_run": "Our DFT code, PBE+D3 single point with band energies (8 atoms, 75 k-points, bands at 49 k-points): 15 s on 4 vCPUs (Intel Xeon)"}, {"method": "rev-vdW-DF2", "program": "VASP 6.6.1", "values": {"formation energy": -0.599}, "volume_above_measured_percent": 3.9}, {"method": "revPBE+D3", "program": "our DFT code", "values": {"formation energy": -0.504}, "volume_above_measured_percent": 0.1, "vCPU_hours": 0.047, "longest_run": "Our DFT code, revPBE+D3 single point with band energies (8 atoms, 75 k-points, bands at 38 k-points): 13 s on 4 vCPUs (Intel Xeon)"}, {"method": "rVV10", "program": "VASP 6.6.1", "values": {"formation energy": -0.589}, "volume_above_measured_percent": 7.4}, {"method": "vdW-DF-cx", "program": "VASP 6.6.1", "values": {"formation energy": -0.56}, "volume_above_measured_percent": 2.1}, {"method": "vdW-DF2", "program": "VASP 6.6.1", "values": {"formation energy": -0.727}, "volume_above_measured_percent": 14.5}, {"method": "vdW-DF3-opt2", "program": "VASP 6.6.1", "values": {"formation energy": -0.592}, "volume_above_measured_percent": 3.3}], "meta-GGAs": [{"method": "LAK", "program": "VASP 6.6.1", "values": {"formation energy": -0.761}, "volume_above_measured_percent": 8.3}, {"method": "MS2", "program": "VASP 6.6.1", "values": {"formation energy": -0.633}, "volume_above_measured_percent": 2.0}, {"method": "OFR2", "program": "VASP 6.6.1", "notes": ["In our tests this functional took one or more elements, which it isn't run on, to energies that seem too low by over 0.1 eV per atom. A compound could do the same."], "values": {"formation energy": -0.643}, "volume_above_measured_percent": 1.1}, {"method": "revTPSS", "program": "VASP 6.6.1", "notes": ["In our tests this functional took one or more elements, which it isn't run on, to energies that seem too low by over 0.1 eV per atom. A compound could do the same."], "values": {"formation energy": -0.554}, "volume_above_measured_percent": 3.0}, {"method": "r²SCAN", "program": "our DFT code", "values": {"formation energy": -0.741, "cohesive energy": 3.62}, "volume_above_measured_percent": 3.3, "vCPU_hours": 0.036, "longest_run": "Our DFT code, r²SCAN single point (8 atoms, 75 k-points, spin-polarised): 8 s on 4 vCPUs (AMD EPYC)"}, {"method": "r²SCAN", "program": "VASP 6.6.1", "values": {"formation energy": -0.742, "cohesive energy": 3.62}, "volume_above_measured_percent": 3.1}, {"method": "r²SCAN", "program": "ABINIT 10.8.3", "values": {"formation energy": -0.737}, "volume_above_measured_percent": 3.1}, {"method": "r²SCAN+D3", "program": "our DFT code", "values": {"formation energy": -0.715}, "volume_above_measured_percent": 1.5, "vCPU_hours": 0.049, "longest_run": "Our DFT code, r²SCAN+D3 relaxation (8 atoms, 75 k-points, 5 steps): 10 s on 4 vCPUs (AMD EPYC)"}, {"method": "r²SCAN+D4", "program": "our DFT code", "values": {"formation energy": -0.725}, "volume_above_measured_percent": 2.0, "vCPU_hours": 0.049, "longest_run": "Our DFT code, r²SCAN+D4 single point with band energies (8 atoms, 75 k-points, bands at 49 k-points): 12 s on 4 vCPUs (AMD EPYC)"}, {"method": "r²SCAN+rVV10", "program": "our DFT code", "values": {"formation energy": -0.712, "cohesive energy": 3.79}, "volume_above_measured_percent": 1.8, "vCPU_hours": 0.093, "longest_run": "Our DFT code, r²SCAN+rVV10 single point with band energies (8 atoms, 75 k-points, bands at 49 k-points): 39 s on 4 vCPUs (AMD EPYC 7R43)"}, {"method": "r²SCAN-L", "program": "VASP 6.6.1", "notes": ["In our tests this functional took one or more elements, which it isn't run on, to energies that seem too low by over 0.1 eV per atom. A compound could do the same."], "values": {"formation energy": -0.702}, "volume_above_measured_percent": 4.1}, {"method": "SCAN", "program": "VASP 6.6.1", "values": {"formation energy": -0.705}, "volume_above_measured_percent": 2.4}], "hybrid functionals": [{"method": "B3LYP", "program": "our DFT code", "values": {"formation energy": -0.884}, "volume_above_measured_percent": 8.9, "vCPU_hours": 0.4, "longest_run": "Our DFT code, B3LYP single point with band energies (8 atoms, 75 k-points, bands at 3 k-points): 47 s on 16 vCPUs (AMD EPYC)"}, {"method": "HSE06", "program": "our DFT code", "values": {"formation energy": -0.77}, "volume_above_measured_percent": 4.1, "vCPU_hours": 0.25, "longest_run": "Our DFT code, HSE06 single point with band energies (8 atoms, 75 k-points, bands at 2 k-points): 22 s on 16 vCPUs (AMD EPYC)"}, {"method": "HSE06", "program": "VASP 6.6.1", "values": {"formation energy": -0.769}, "volume_above_measured_percent": 4.0}, {"method": "HSE06+D3", "program": "our DFT code", "values": {"formation energy": -0.705}, "volume_above_measured_percent": -0.7, "vCPU_hours": 0.27, "longest_run": "Our DFT code, HSE06 single point with band energies (8 atoms, 75 k-points, bands at 2 k-points): 22 s on 16 vCPUs (AMD EPYC)"}, {"method": "HSEsol", "program": "our DFT code", "values": {"formation energy": -0.753}, "volume_above_measured_percent": 0.6, "vCPU_hours": 0.8, "longest_run": "Our DFT code, HSEsol relaxation (8 atoms, 32 k-points, 4 steps): 2.3 min on 16 vCPUs (AMD EPYC)"}, {"method": "PBE0", "program": "our DFT code", "values": {"formation energy": -0.782}, "volume_above_measured_percent": 3.9, "vCPU_hours": 0.35, "longest_run": "Our DFT code, PBE0 single point with band energies (8 atoms, 75 k-points, bands at 2 k-points): 43 s on 16 vCPUs (AMD EPYC)"}, {"method": "r²SCAN0", "program": "our DFT code", "values": {"formation energy": -0.859}, "volume_above_measured_percent": 2.7, "vCPU_hours": 0.28, "longest_run": "Our DFT code, r²SCAN0 single point with band energies (8 atoms, 75 k-points, bands at 2 k-points): 27 s on 16 vCPUs (AMD EPYC)"}, {"method": "r²SCANh", "program": "our DFT code", "values": {"formation energy": -0.791}, "volume_above_measured_percent": 3.1, "vCPU_hours": 0.25, "longest_run": "Our DFT code, r²SCANh single point with band energies (8 atoms, 75 k-points, bands at 2 k-points): 25 s on 16 vCPUs (AMD EPYC)"}]}}